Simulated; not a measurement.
{"formula": "C15H14INO", "space_group": "P2_1", "property": "refractive index and optical absorption", "method": {"name": "r²SCAN+rVV10 by independent particles, moved to HSE06's gap, without excitons, local fields, phonons or spin–orbit coupling", "program": "dft", "known_error": "In our tests on three crystals of molecules or rare-gas atoms the refractive index was 6 to 9% too high, partly because their relaxed cells are denser than the measured ones."}, "notes": ["Local fields, which are strong in a molecule or a molecular ion, would lower the index most along its bonds, and can halve the birefringence, though they hardly changed a carbonate's. If p, d or f levels of I form a band edge, spin–orbit coupling mixes them, which can brighten a weak or forbidden transition, though not one that parity forbids.", "The onsets rest on HSE06's gap, which is too narrow in such crystals, and leave out excitons, which lower a real edge and so take back much of that error, or reverse it. In our two tests, that gap lay 0.3 and 0.4 eV above the measured edge of absorption.", "Coordinates of k are in the reciprocal axes of the conventional cell.", "The remaining notes are on the crystal's structure and ground state.", "In a crystal of molecules, the gap in r²SCAN+rVV10 was typically 35 to 45% narrower than by G₀W₀ in our tests."], "values": {"refractive_index_at_long_wavelengths": 1.9, "electronic_permittivity": 3.59, "refractive_index_at_589_nm": 1.98, "refractive_index_at_589_nm_by_polarisation": {"at 39° from a": 1.77, "along b": 1.96, "at 51° from c": 2.18}, "birefringence_at_long_wavelengths": 0.332, "birefringence_at_589_nm": 0.404, "abbe_number": 13, "onset_of_direct_absorption_at_1_per_μm_eV": 3.51, "onset_above_band_gap_eV": 0.02, "onset_of_direct_absorption_at_10_per_μm_eV": 3.56, "direct_absorption_at_589_nm_per_μm": 0, "efficiency_of_an_ideal_solar_cell_0.5_μm_thick_by_direct_absorption_percent": 1.2}, "structure": {"cell": {"a": 6.088, "b": 11.361, "c": 9.257, "beta": 101.96}, "sites": [["C", "2a", 0.0111, 0, 0.0385], ["C", "2a", 0.0319, 0.6773, 0.6214], ["C", "2a", 0.0628, 0.1104, 0.5014], ["C", "2a", 0.0852, 0.2726, 0.3331], ["C", "2a", 0.18, 0.627, 0.1697], ["C", "2a", 0.1896, 0.5302, 0.0788], ["C", "2a", 0.2371, 0.8397, 0.3871], ["C", "2a", 0.278, 0.1412, 0.579], ["C", "2a", 0.2959, 0.3049, 0.4101], ["C", "2a", 0.3614, 0.5599, 0.6725], ["C", "2a", 0.367, 0.6563, 0.278], ["C", "2a", 0.3923, 0.238, 0.5328], ["C", "2a", 0.3911, 0.465, 0.0998], ["C", "2a", 0.4207, 0.9935, 0.7936], ["C", "2a", 0.4314, 0.0898, 0.7019], ["H", "2a", 0.0256, 0.5366, 0.4628], ["H", "2a", 0.007, 0.3192, 0.2335], ["H", "2a", 0.0275, 0.5089, 0.8518], ["H", "2a", 0.0657, 0.9091, 0.0287], ["H", "2a", 0.0272, 0.6788, 0.1537], ["H", "2a", 0.0661, 0.8094, 0.3442], ["H", "2a", 0.151, 0.0585, 0.0324], ["H", "2a", 0.2494, 0.866, 0.5017], ["H", "2a", 0.2729, 0.478, 0.686], ["H", "2a", 0.2697, 0.9406, 0.7799], ["H", "2a", 0.2713, 0.916, 0.3233], ["H", "2a", 0.3915, 0.5641, 0.5602], ["H", "2a", 0.3838, 0.3778, 0.3722], ["H", "2a", 0.521, 0.5622, 0.7515], ["O", "2a", 0.2404, 0.6595, 0.7057], ["N", "2a", 0.3936, 0.7455, 0.3803], ["I", "2a", 0.4143, 0.3142, 0.971]], "relaxed_in": "r²SCAN+rVV10", "starting_structure": "a measured one from the Crystallography Open Database"}, "ground_state": {"method": "r²SCAN+rVV10", "program": "dft", "energy_above_hull_meV_per_atom": 204, "magnetic_order": "none"}, "notes_on_the_results": {"notes": ["Every transition is moved up by 0.69 eV, which makes the least direct gap 3.51 eV, as in HSE06. That is also its band gap, to within 0.02 eV.", "The transition across r²SCAN+rVV10's least direct gap, at a point near k = (0.43, 0, −0.24), is weak: its Kane energy 2|p|²/m is 0.14 eV, as a mean over polarisations. The first transition at that point whose mean Kane energy is 1 eV or more lies 0.53 eV higher. But absorption is strong just above that gap, so the transition across the least direct gap doesn't describe the edge.", "The polarisations' onsets lie close together: their spread, from where one reaches 1 per μm to where all do, is 0.02 eV.", "Up to 11 eV, the mean ε₂, smoothed by 0.1 eV, has 6 peaks, of which the lowest in energy and the most prominent are 1.6 at 3.7 eV, 5.9 at 4.2 eV, 3.0 at 5.2 eV and 3.8 at 7.8 eV.", "The remaining notes are on the crystal's structure and ground state.", "Its volume ends 7% smaller than in the measured structure from which it began. The calculation leaves out thermal and zero-point expansion."]}, "run_times": {"this_property": ["HSE06 single point with band energies (64 atoms, 20 k-points, bands at 8 k-points): 38 s on 32 vCPUs (AMD EPYC).", "r²SCAN+rVV10 single point with independent-particle optics (64 atoms, 36 k-points, 255 bands, k·p interpolation between the k-points): 44 s on 16 vCPUs (AMD EPYC).", "r²SCAN+rVV10 single point with independent-particle optics (64 atoms, 36 k-points, 1 k-point for the optics, 89 empty bands): 73 s on 16 vCPUs (Intel Xeon).", "Together these used 51 vCPU-minutes."]}}